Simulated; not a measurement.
{"formula": "Zr4CoN2", "space_group": "Cmcm", "property": "orbital make-up of the electronic states", "method": {"name": "r²SCAN, with Löwdin's projections of the states", "program": "our DFT code", "known_error": "In our tests on 61 crystals, our DFT code and VASP agreed within 0.05 eV on a centre and 1 point on a share nine times in ten, but another choice of orbitals often changes a share by 10 to 60% of itself, and typically moves a centre by 0.1 eV, or by 0.3 for an early metal's d and 0.7 for a metal's p."}, "notes": ["Our DFT code projects the states on free atoms' orbitals, made orthogonal by Löwdin's method, and our own script averages over energy, so counts and shares are approximate.", "A shell's centre is the mean energy of the middle 80% of its filled states, over all its element's atoms, and its marks are the means around their 10% and 90% points. Its count includes its share of the bonds, so a formally empty shell has one too.", "What a shell has below the lowest energy that is counted, as in the 2s bands of N, O and F, is left out, so its count can be short.", "Energies are from the Fermi level, and states are counted down to −12 eV. A shell may have gaps between its marks, so its centre is a mean and needn't be a level. Weight in a distant band can pull a mark far out, and the centre too.", "Densities of states are of both spins, and are converged to about 5%, except beside narrow peaks and in dips. Those at the Fermi level are averaged over about 0.1 eV, so beside a steep edge they take in its tail.", "The rest of the states lies in shells that aren't named, such as most elements' outer s, or in no orbital, as between the atoms. Most metals' empty p shells aren't projected on, so their neighbours' counts and shares take in part of that weight.", "The remaining notes are on the crystal's structure and ground state.", "r²SCAN can give a metal moments that are too large, or that the real one lacks, and can choose the wrong order."], "structure": {"cell": {"a": 3.273, "b": 11.01, "c": 11.67}, "sites": [["Zr", "4a", 0, 0, 0], ["Zr", "4c", 0, 0.4336, 0.25], ["Zr", "8f", 0, 0.2684, 0.6113], ["Co", "4c", 0, 0.1117, 0.25], ["N", "8f", 0, 0.3662, 0.0595]], "relaxed_in": "r²SCAN", "starting_structure": "a calculated one from the Alexandria database"}, "values": {"filled_shells": {"Zr 4d": {"electrons_per_atom": 2.8, "centre_eV": -2.52, "lower_mark_eV": -5.4, "upper_mark_eV": -0.5}, "Co 3d": {"electrons_per_atom": 7.8, "centre_eV": -2.15, "lower_mark_eV": -3.0, "upper_mark_eV": -1.0}, "N 2p": {"electrons_per_atom": 4.1, "centre_eV": -4.8, "lower_mark_eV": -5.9, "upper_mark_eV": -3.2}}, "states_at_the_fermi_level_per_eV_per_atom": 0.42, "mean_states_per_eV_per_atom_in_ranges_from_the_fermi_level": {"−1.5 to 0 eV": 0.65, "−0.3 to 0 eV": 0.45, "0 to 0.3 eV": 0.54, "0 to 1.5 eV": 0.5}, "shares_at_the_fermi_level_percent": {"Zr 4d": 63, "Co 3d": 22, "N 2p": 5, "the rest": 10}, "states_at_the_fermi_level_per_eV_per_atom_of_its_element": {"Zr 4d": 0.46, "Co 3d": 0.66, "N 2p": 0.073}}, "ground_state": {"method": "r²SCAN", "program": "our DFT code", "energy_above_hull_meV_per_atom": 1, "magnetic_order": "antiferromagnetic"}, "notes_on_the_results": {"notes": ["Within 1.5 eV of the Fermi level the density of states, per eV and atom and averaged over about 0.1 eV, is highest (0.99) at −1.00 eV. It stays above half of that from −2.88 to −0.58 eV, which reaches beyond those 1.5 eV. Within 1.5 eV of the Fermi level it is lowest (0.36) at +1.40 eV."]}, "run_times": {"this_property": ["Our DFT code, r²SCAN single point with density of states, 2 runs (28 atoms, 720-point k-mesh for the density of states, spin-polarised): 5.2 min (132 k-points) and 7.5 min (400 k-points) on 16 vCPUs (AMD EPYC)."]}}